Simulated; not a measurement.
{"formula": "Ag2Au4Sn", "space_group": "Cmmm", "property": "relaxed structure and formation energy", "method": {"name": "r²SCAN", "program": "our DFT code", "known_error": "On alloys and other crystals with few anions or none in our tests, it missed measured formation enthalpies by 0.05 eV per atom and volumes by 1.5% on average. Its competing phases and elements may have used any of our builds. Put on one zero, their energies agreed within 0.13 meV per atom in nine of ten, but about one magnetic run in fifty ended in another state."}, "notes": ["A learned potential took the relaxation's first steps, and DFT finished it. No distortion of lower symmetry was looked for, except any that an order of spins or orbitals brings, so the crystal may be unstable against one.", "The values with spin–orbit coupling rest on a further run, with no atom moved. All the others leave it out. In our tests on six compounds, our DFT code and VASP differed by 0.01 eV per atom on average in the coupling's effect on the formation energy.", "The hull is built from a list of measured and predicted phases of these elements, in the same method. Most of those were relaxed by a learned potential and then loosely by DFT, which in a few left the potential's cell as it was.", "In our tests the cohesive energies of 22 transition metals missed by 0.4 eV per atom on average, and a compound carries its elements' errors in proportion.", "The states at the Fermi level are averaged over about 0.1 eV.", "A label such as Au1 counts that element's sites, in the structure's order.", "The formation energy is relative to fcc Ag, fcc Au and grey Sn.", "Our list of phases has no other structure of this formula, so none was compared.", "r²SCAN puts grey tin, the reference for Sn, about 0.1 eV per atom too far below white tin, the metal (against the real difference in Mehl et al., arXiv:2010.07168). So a metal's formation energy can be about 0.1 eV too high for each Sn atom, as our fit to measured intermetallics also finds, with a wide scatter. That changes its energy above the hull only where elemental Sn is a competing phase."], "structure": {"cell": {"a": 5.677, "b": 9.894, "c": 4.981}, "sites": [["Ag", "4i", 0, 0.2466, 0], ["Au", "4f", 0.25, 0.25, 0.5], ["Au", "4g", 0.2446, 0, 0], ["Sn", "2c", 0.5, 0, 0.5]], "relaxed_in": "r²SCAN", "before_relaxation": {"source": "a calculated one from the Alexandria database", "space_group": "Cmmm", "cell": {"a": 6.035, "b": 9.736, "c": 4.862}, "sites": [["Ag", "4i", 0, 0.2502, 0], ["Au", "4f", 0.25, 0.25, 0.5], ["Au", "4g", 0.237, 0, 0], ["Sn", "2c", 0.5, 0, 0.5]]}}, "values": {"formation_energy_eV_per_atom": 0.024, "energy_above_hull_meV_per_atom": 112, "cohesive_energy_eV_per_atom": 3.22, "band_gap_eV": 0.0, "states_at_fermi_level_per_eV_per_atom": 0.37, "unenhanced_sommerfeld_coefficient_mJ_per_K2_per_mol_of_atoms": 0.87, "density_g_per_cm3": 13.32, "volume_Å3_per_atom": 19.98, "magnetic_order": "none", "formation_energy_with_spin_orbit_eV_per_atom": 0.034, "band_gap_with_spin_orbit_eV": 0.0, "states_at_fermi_level_with_spin_orbit_per_eV_per_atom": 0.37, "dimensions_of_bonding": 3, "is_polar": false, "nearest_neighbours_Å": {"Au–Au": 2.78, "Ag–Au": 2.81, "Au–Sn": 2.85}, "neighbours": {"Ag": "8 Au (2 at 2.81, 4 at 2.87 and 2 at 2.90 Å) and 2 Ag at 2.84 Å", "Au1": "6 Au (2 at 2.84 and 4 at 3.51 Å), 2 Sn at 2.85 Å and 4 Ag at 2.87 Å", "Au2": "6 Au (1 at 2.78, 1 at 2.90 and 4 at 3.51 Å), 4 Ag (2 at 2.81 and 2 at 2.90 Å) and 2 Sn at 2.88 Å", "Sn": "8 Au (4 at 2.85 and 4 at 2.88 Å) [cube]"}, "shortest_distances_of_other_pairs_Å": {"Ag–Sn": 3.53}, "lowest_mixture_of_other_formulas": [{"formula": "Ag2Au3", "space_group": "P4/m", "share_of_atoms": 0.714, "formation_energy_eV_per_atom": -0.071, "structure_is_from": "OQMD"}, {"formula": "AuSn", "space_group": "P6_3/mmc", "share_of_atoms": 0.286, "formation_energy_eV_per_atom": -0.13, "structure_is_from": "the Materials Project"}], "energy_above_that_mixture_meV_per_atom": 112}, "notes_on_the_results": {"notes": ["No lower state came from starting with parallel spins."]}, "run_times": {"relaxation_and_ground_state": ["The learned potential PET-MAD, first guess at the structure, which DFT may not use (7 atoms): 12 s on 4 vCPUs (AMD EPYC).", "Our DFT code, r²SCAN single point, 5 runs (7 atoms): from 11 s (216 k-points, light settings) to 29 s (672 k-points) on 4 vCPUs (Intel Xeon), summing to 91 s.", "Our DFT code, r²SCAN relaxation (7 atoms, 256 k-points, 5 steps): 25 s on 4 vCPUs (Intel Xeon).", "Our DFT code, r²SCAN relaxation (7 atoms, 672 k-points, 7 steps): 17 s on 16 vCPUs (Intel Xeon).", "Our DFT code, r²SCAN single point with band energies (7 atoms, 336 k-points, bands at 274 k-points): 18 s on 16 vCPUs (Intel Xeon).", "Our DFT code, r²SCAN single point with density of states (7 atoms, 150 k-points, 1,200-point k-mesh for the density of states): 25 s on 4 vCPUs (Intel Xeon).", "Our DFT code, r²SCAN+SOC single point with density of states (7 atoms, 150 k-points, 1,200-point k-mesh for the density of states): 31 s on 16 vCPUs (Intel Xeon).", "Together these used 28 vCPU-minutes."]}}